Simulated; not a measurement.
{"series": "Wurtzites with 4 Hf on cation sites and 4 C on anion sites, in a cell of 48 formula units, stress-free", "what_changes": "the host", "about": "These values are gathered from the members' own records, and the series may have further members that aren't given here. A pair of members is compared in the methods that have both. The methods disagree on it if two put it in opposite orders, each by more than any stated margin, and it's otherwise too close to tell if one is within that margin. Signs are counted likewise. A percentage is null where the mean size is within the margin. Agreement between methods doesn't show that they're right.", "quantities": [{"quantity": "the rock salt phase's energy over the wurtzite phase's, in meV per formula unit", "methods_and_checks": ["DFT, from structures that the learned potential PET-MAD proposed. Each semilocal functional has its own relaxations, and any other method is a single point on those of r²SCAN+rVV10. Rock salt's cations are always quasi-random. The nearest checks against measurements follow, for r²SCAN+rVV10. The dopant's share past which rock salt is lower than wurtzite, against where it first appears in films: 33% off on 4 values (mark 25%). This missed our marks. It's 49% against 35 to 40% in AlScN, 37% against 58% in ZnMgO, and 19% against 30% in AlCrN."], "members": [{"member": "AlN", "r²SCAN+rVV10": 297.8, "r²SCAN": 339.6, "PBEsol": 201.2, "LDA": 190.9, "HSE06": 290.9}, {"member": "Al0.75Sc0.25N", "r²SCAN+rVV10": 138.2, "r²SCAN": 182.7, "PBEsol": 56.8, "LDA": 38.9, "HSE06": 144.2}, {"member": "Al0.67Sc0.33N", "r²SCAN+rVV10": 79.7, "r²SCAN": 124.8, "PBEsol": 7.9, "LDA": -11.7, "HSE06": 90.0}], "agreement": {"margin": 2.0, "all methods": {"on_each_member's_sign": {"agree": 2, "disagree": 1}, "on_each_pair's_order": {"agree": 3, "disagree": 0}}, "r²SCAN against r²SCAN+rVV10": {"on_each_member's_sign": {"agree": 3, "disagree": 0}, "on_each_pair's_order": {"agree": 3, "disagree": 0}, "mean_difference": 43.8, "mean_absolute_difference_as_percent_of_the_mean_size": 25.5, "mean_absolute_difference_in_changes_between_members_as_percent_of_their_mean_size": 1.5}, "PBEsol against r²SCAN+rVV10": {"on_each_member's_sign": {"agree": 3, "disagree": 0}, "on_each_pair's_order": {"agree": 3, "disagree": 0}, "mean_difference": -83.3, "mean_absolute_difference_as_percent_of_the_mean_size": 48.4, "mean_absolute_difference_in_changes_between_members_as_percent_of_their_mean_size": 11.4}, "LDA against r²SCAN+rVV10": {"on_each_member's_sign": {"agree": 2, "disagree": 1}, "on_each_pair's_order": {"agree": 3, "disagree": 0}, "mean_difference": -99.2, "mean_absolute_difference_as_percent_of_the_mean_size": 57.7, "mean_absolute_difference_in_changes_between_members_as_percent_of_their_mean_size": 7.1}, "HSE06 against r²SCAN+rVV10": {"on_each_member's_sign": {"agree": 3, "disagree": 0}, "on_each_pair's_order": {"agree": 3, "disagree": 0}, "mean_difference": 3.13, "mean_absolute_difference_as_percent_of_the_mean_size": 4.5, "mean_absolute_difference_in_changes_between_members_as_percent_of_their_mean_size": 7.9}}}, {"quantity": "the wurtzite phase's gap, in eV", "methods_and_checks": ["DFT, from structures that the learned potential PET-MAD proposed. Each semilocal functional has its own relaxations, and any other method is a single point on those of r²SCAN+rVV10. The gap counts a defect's level. The nearest checks against measurements follow. The HSE06 gap, against AlScN, AlBN, AlYN and ZnMgO films: 12% off on 13 values (mark 10%); the changes are 39% off; 7 of 8 go the right way. This missed our marks."], "members": [{"member": "AlN", "r²SCAN+rVV10": 3.3, "r²SCAN": 3.33, "PBEsol": 2.82, "LDA": 2.8, "HSE06": 4.0}, {"member": "Al0.75Sc0.25N", "r²SCAN+rVV10": 2.75, "r²SCAN": 2.77, "PBEsol": 2.34, "LDA": 2.29, "HSE06": 3.46}, {"member": "Al0.67Sc0.33N", "r²SCAN+rVV10": 2.46, "r²SCAN": 2.52, "PBEsol": 1.99, "LDA": 1.86, "HSE06": 3.22}], "agreement": {"margin": 0.03, "all methods": {"on_each_member's_sign": {"agree": 3, "disagree": 0}, "on_each_pair's_order": {"agree": 3, "disagree": 0}}, "r²SCAN against r²SCAN+rVV10": {"on_each_member's_sign": {"agree": 3, "disagree": 0}, "on_each_pair's_order": {"agree": 3, "disagree": 0}, "mean_difference": 0.0367, "mean_absolute_difference_as_percent_of_the_mean_size": 1.3, "mean_absolute_difference_in_changes_between_members_as_percent_of_their_mean_size": 4.8}, "PBEsol against r²SCAN+rVV10": {"on_each_member's_sign": {"agree": 3, "disagree": 0}, "on_each_pair's_order": {"agree": 3, "disagree": 0}, "mean_difference": -0.453, "mean_absolute_difference_as_percent_of_the_mean_size": 16.0, "mean_absolute_difference_in_changes_between_members_as_percent_of_their_mean_size": 8.3}, "LDA against r²SCAN+rVV10": {"on_each_member's_sign": {"agree": 3, "disagree": 0}, "on_each_pair's_order": {"agree": 3, "disagree": 0}, "mean_difference": -0.52, "mean_absolute_difference_as_percent_of_the_mean_size": 18.3, "mean_absolute_difference_in_changes_between_members_as_percent_of_their_mean_size": 16.7}, "HSE06 against r²SCAN+rVV10": {"on_each_member's_sign": {"agree": 3, "disagree": 0}, "on_each_pair's_order": {"agree": 3, "disagree": 0}, "mean_difference": 0.723, "mean_absolute_difference_as_percent_of_the_mean_size": 25.5, "mean_absolute_difference_in_changes_between_members_as_percent_of_their_mean_size": 7.1}}}, {"quantity": "the barrier to uniform reversal by the layered hexagonal structure, in meV per formula unit", "methods_and_checks": ["DFT, from structures that the learned potential PET-MAD proposed. Each semilocal functional has its own relaxations, and any other method is a single point on those of r²SCAN+rVV10. A barrier is its top over the starting state, so it leaves out the larger climb from any lower structure on the way. Barriers have no measured values. The nearest checks against measurements follow, for r²SCAN+rVV10. The steepest slope of a uniform reversal's energy against its polarisation, in stress-free cells, against alloy films' coercive fields: 4.0 times as large on 9 values (mark 50%). This missed our marks. In clamped AlScN it's 6 times. Films switch by nuclei and moving walls. That slope's relative changes, against those of coercive fields: the changes are 39% off; 12 of 14 go the right way. This met our marks."], "members": [{"member": "AlN", "r²SCAN+rVV10": 191.9, "r²SCAN": 200.1, "PBEsol": 158.0, "LDA": 157.4, "HSE06": 190.5}, {"member": "Al0.75Sc0.25N", "r²SCAN+rVV10": 97.7, "r²SCAN": 106.8, "PBEsol": 64.4, "LDA": 59.4, "HSE06": 95.9}, {"member": "Al0.67Sc0.33N", "r²SCAN+rVV10": 70.5, "r²SCAN": 79.3, "PBEsol": 40.3, "LDA": 34.4, "HSE06": 69.6}], "agreement": {"margin": 2.0, "all methods": {"on_each_member's_sign": {"agree": 3, "disagree": 0}, "on_each_pair's_order": {"agree": 3, "disagree": 0}}, "r²SCAN against r²SCAN+rVV10": {"on_each_member's_sign": {"agree": 3, "disagree": 0}, "on_each_pair's_order": {"agree": 3, "disagree": 0}, "mean_difference": 8.7, "mean_absolute_difference_as_percent_of_the_mean_size": 7.2, "mean_absolute_difference_in_changes_between_members_as_percent_of_their_mean_size": 0.7}, "PBEsol against r²SCAN+rVV10": {"on_each_member's_sign": {"agree": 3, "disagree": 0}, "on_each_pair's_order": {"agree": 3, "disagree": 0}, "mean_difference": -32.5, "mean_absolute_difference_as_percent_of_the_mean_size": 27.0, "mean_absolute_difference_in_changes_between_members_as_percent_of_their_mean_size": 3.0}, "LDA against r²SCAN+rVV10": {"on_each_member's_sign": {"agree": 3, "disagree": 0}, "on_each_pair's_order": {"agree": 3, "disagree": 0}, "mean_difference": -36.3, "mean_absolute_difference_as_percent_of_the_mean_size": 30.2, "mean_absolute_difference_in_changes_between_members_as_percent_of_their_mean_size": 3.1}, "HSE06 against r²SCAN+rVV10": {"on_each_member's_sign": {"agree": 3, "disagree": 0}, "on_each_pair's_order": {"agree": 3, "disagree": 0}, "mean_difference": -1.37, "mean_absolute_difference_as_percent_of_the_mean_size": 1.1, "mean_absolute_difference_in_changes_between_members_as_percent_of_their_mean_size": 0.7}}}, {"quantity": "the barrier on the lowest free path found, in meV per formula unit", "methods_and_checks": ["DFT, from structures that the learned potential PET-MAD proposed. Each semilocal functional has its own relaxations, and any other method is a single point on those of r²SCAN+rVV10. A barrier is its top over the starting state, so it leaves out the larger climb from any lower structure on the way. On a free path the rows of atoms needn't reverse in step, so its barrier depends on the cell's size. The main method is r²SCAN+rVV10. The other methods have only the saddle that is highest in the main one. Barriers have no measured values. The nearest checks against measurements follow, for r²SCAN+rVV10. The steepest slope of a uniform reversal's energy against its polarisation, in stress-free cells, against alloy films' coercive fields: 4.0 times as large on 9 values (mark 50%). This missed our marks. In clamped AlScN it's 6 times. Films switch by nuclei and moving walls. That slope's relative changes, against those of coercive fields: the changes are 39% off; 12 of 14 go the right way. This met our marks."], "members": [{"member": "AlN", "r²SCAN+rVV10": 86.6, "r²SCAN": 83.2, "PBEsol": 83.7, "LDA": 86.5, "HSE06": 84.9}, {"member": "Al0.75Sc0.25N", "r²SCAN+rVV10": 62.0, "r²SCAN": 61.9, "PBEsol": 54.0, "LDA": 53.9, "HSE06": 58.9}, {"member": "Al0.67Sc0.33N", "r²SCAN+rVV10": 48.1, "r²SCAN": 49.9, "PBEsol": 35.2, "LDA": 30.8, "HSE06": 45.7}], "agreement": {"margin": 2.0, "all methods": {"on_each_member's_sign": {"agree": 3, "disagree": 0}, "on_each_pair's_order": {"agree": 3, "disagree": 0}}, "r²SCAN against r²SCAN+rVV10": {"on_each_member's_sign": {"agree": 3, "disagree": 0}, "on_each_pair's_order": {"agree": 3, "disagree": 0}, "mean_difference": -0.567, "mean_absolute_difference_as_percent_of_the_mean_size": 2.7, "mean_absolute_difference_in_changes_between_members_as_percent_of_their_mean_size": 13.5}, "PBEsol against r²SCAN+rVV10": {"on_each_member's_sign": {"agree": 3, "disagree": 0}, "on_each_pair's_order": {"agree": 3, "disagree": 0}, "mean_difference": -7.93, "mean_absolute_difference_as_percent_of_the_mean_size": 12.1, "mean_absolute_difference_in_changes_between_members_as_percent_of_their_mean_size": 26.0}, "LDA against r²SCAN+rVV10": {"on_each_member's_sign": {"agree": 3, "disagree": 0}, "on_each_pair's_order": {"agree": 3, "disagree": 0}, "mean_difference": -8.5, "mean_absolute_difference_as_percent_of_the_mean_size": 13.0, "mean_absolute_difference_in_changes_between_members_as_percent_of_their_mean_size": 44.7}, "HSE06 against r²SCAN+rVV10": {"on_each_member's_sign": {"agree": 3, "disagree": 0}, "on_each_pair's_order": {"agree": 3, "disagree": 0}, "mean_difference": -2.4, "mean_absolute_difference_as_percent_of_the_mean_size": 3.7, "mean_absolute_difference_in_changes_between_members_as_percent_of_their_mean_size": 3.6}}}, {"quantity": "the polarisation that reverses by the layered hexagonal structure, in μC/cm²", "methods_and_checks": ["DFT, from structures that the learned potential PET-MAD proposed. Each semilocal functional has its own relaxations, and any other method is a single point on those of r²SCAN+rVV10. The nearest checks against measurements follow, for r²SCAN+rVV10. The polarisation, against the remanent one of AlScN, AlBN, AlYN, AlGdN, GaScN and ZnMgO films: 7% off on 15 values (mark 10%); the changes are 37% off; 6 of 6 go the right way. This met our marks."], "members": [{"member": "AlN", "r²SCAN+rVV10": 123.8, "r²SCAN": 123.7, "PBEsol": 122.3, "LDA": 124.1}, {"member": "Al0.75Sc0.25N", "r²SCAN+rVV10": 102.7, "r²SCAN": 103.7, "PBEsol": 99.6, "LDA": 99.9}, {"member": "Al0.67Sc0.33N", "r²SCAN+rVV10": 92.8, "r²SCAN": 94.6, "PBEsol": 87.2, "LDA": 85.3}], "agreement": {"margin": 0.3, "all methods": {"on_each_member's_sign": {"agree": 3, "disagree": 0}, "on_each_pair's_order": {"agree": 3, "disagree": 0}}, "r²SCAN against r²SCAN+rVV10": {"on_each_member's_sign": {"agree": 3, "disagree": 0}, "on_each_pair's_order": {"agree": 3, "disagree": 0}, "mean_difference": 0.9, "mean_absolute_difference_as_percent_of_the_mean_size": 0.9, "mean_absolute_difference_in_changes_between_members_as_percent_of_their_mean_size": 6.1}, "PBEsol against r²SCAN+rVV10": {"on_each_member's_sign": {"agree": 3, "disagree": 0}, "on_each_pair's_order": {"agree": 3, "disagree": 0}, "mean_difference": -3.4, "mean_absolute_difference_as_percent_of_the_mean_size": 3.2, "mean_absolute_difference_in_changes_between_members_as_percent_of_their_mean_size": 13.2}, "LDA against r²SCAN+rVV10": {"on_each_member's_sign": {"agree": 3, "disagree": 0}, "on_each_pair's_order": {"agree": 3, "disagree": 0}, "mean_difference": -3.33, "mean_absolute_difference_as_percent_of_the_mean_size": 3.3, "mean_absolute_difference_in_changes_between_members_as_percent_of_their_mean_size": 25.2}}}]}